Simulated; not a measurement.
{"formula": "Bi2MnTe4", "space_group": "R-3m", "property": "phonon spectrum", "method": {"name": "harmonic phonons by finite displacements in r²SCAN+rVV10", "program": "The DFT code for the forces and phonopy 4.13 for the interpolation, with our own scripts for the force constants and sums", "known_error": "In our tests of r²SCAN on magnetic insulators, mostly with a U, the highest optical frequency at Γ, without any longitudinal shift, was typically 1% from the measured one and at worst 35% (17 crystals), and the entropy, which lacks the spins' part, up to 22% too low (4)."}, "notes": ["The force constants are from frozen waves at 4 distinct wavevectors, on a superlattice that is at least 8 Å across. One 10.5 Å across wasn't run, since it might have passed our limits on one calculation's memory, time or number of runs.", "The sums over the modes are given whether or not the crystal survives to each temperature, and leave out anharmonicity, thermal expansion and the spins' part.", "An instability between the calculated wavevectors could be missed, as could a weak one to a uniform strain.", "The Debye temperature is that of a Debye spectrum with the same mean frequency, and can lie far from the usual one, which rests on the sound waves.", "The dispersion's lines are in the reciprocal axes of the conventional cell, and run from Γ up to the wave that doubles the primitive cell. A point with * is interpolated, which is least sure for the lowest branches, and can make a real mode imaginary. On a superlattice under 10 Å across, a low mode with * can be off by half or more, as one was in our test of HfVGe. Without the LO–TO splitting, its longitudinal modes may be too low at ζ = 0, and any interpolated point is less sure.", "Wavevectors q are in the reciprocal axes of the conventional cell.", "The vibrations are calculated without spin–orbit coupling, which can shift them with such heavy atoms.", "The remaining notes are on the crystal's structure and ground state.", "Without spin–orbit coupling, the gap in r²SCAN+rVV10 of a compound of Pb, Bi or Po can be far wider than the real one, as it is in PbTe and Bi₂Te₃.", "With spin–orbit coupling a gap in r²SCAN+rVV10 is usually too narrow, so it needn't be nearer the real one than the gap without.", "r²SCAN+rVV10 can choose the wrong magnetic order, or give one to a crystal that really has none."], "caution": "Some of these results are doubtful; see the notes after them.", "values": {"has_imaginary_modes": false, "highest_frequency_cm-1": 161, "optical_frequencies_at_gamma_cm-1": [29, 29, 48, 55, 55, 71, 71, 86, 95, 95, 110, 110, 120, 128, 128, 137, 152, 157], "frequencies_at_zone_boundary_cm-1": {"q = (0, 0, 3/2)": [14, 14, 20, 26, 26, 41, 57, 57, 66, 66, 91, 100, 100, 107, 107, 120, 129, 129, 150, 152, 161], "q = (1/2, 0, 1/2)": [38, 40, 46, 48, 60, 62, 71, 72, 78, 84, 94, 101, 104, 106, 107, 115, 119, 127, 129, 131, 154], "q = (0, 1/2, 1)": [42, 42, 44, 45, 58, 64, 69, 73, 78, 84, 98, 100, 102, 107, 107, 116, 120, 127, 129, 130, 153]}, "dispersion_cm-1": {"(ζ, 0, 0)": {"ζ = 0": [0, 0, 0, 29, 29, 48, 55, 55, 71, 71, 86, 95, 95, 110, 110, 120, 128, 128, 137, 152, 157], "ζ = 3/8*": [37, 40, 44, 45, 57, 66, 66, 72, 76, 89, 96, 100, 105, 106, 108, 115, 121, 125, 128, 132, 149], "ζ = 3/4*": [31, 38, 38, 41, 53, 58, 61, 72, 77, 82, 90, 99, 104, 110, 112, 114, 124, 131, 135, 139, 143], "ζ = 9/8*": [19, 26, 32, 32, 40, 45, 56, 62, 70, 75, 86, 101, 103, 105, 111, 117, 127, 130, 144, 148, 154], "ζ = 3/2": [42, 42, 44, 45, 58, 64, 69, 73, 78, 84, 98, 100, 102, 107, 107, 116, 120, 127, 129, 130, 153]}, "(ζ, ζ, 0)": {"ζ = 0": [0, 0, 0, 29, 29, 48, 55, 55, 71, 71, 86, 95, 95, 110, 110, 120, 128, 128, 137, 152, 157], "ζ = 1/6*": [35, 38, 44, 45, 54, 61, 62, 75, 80, 82, 90, 101, 102, 108, 113, 115, 122, 130, 134, 134, 136], "ζ = 1/4*": [40, 42, 50, 55, 63, 63, 71, 76, 84, 90, 92, 103, 104, 107, 111, 114, 115, 124, 124, 135, 140], "ζ = 1/3*": [43, 45, 51, 52, 70, 70, 70, 83, 83, 95, 95, 101, 106, 107, 108, 111, 112, 120, 124, 137, 137], "ζ = 1/2": [42, 42, 44, 45, 58, 64, 69, 73, 78, 84, 98, 100, 102, 107, 107, 116, 120, 127, 129, 130, 153]}, "(0, 0, ζ)": {"ζ = 0": [0, 0, 0, 29, 29, 48, 55, 55, 71, 71, 86, 95, 95, 110, 110, 120, 128, 128, 137, 152, 157], "ζ = 3/8*": [5, 5, 7, 28, 28, 47, 55, 55, 70, 70, 87, 95, 95, 109, 109, 120, 128, 128, 139, 152, 158], "ζ = 3/4*": [9, 9, 14, 27, 27, 44, 56, 56, 69, 69, 89, 97, 97, 108, 108, 120, 129, 129, 144, 152, 160], "ζ = 9/8*": [13, 13, 18, 26, 26, 42, 57, 57, 67, 67, 91, 99, 99, 107, 107, 120, 129, 129, 148, 152, 161], "ζ = 3/2": [14, 14, 20, 26, 26, 41, 57, 57, 66, 66, 91, 100, 100, 107, 107, 120, 129, 129, 150, 152, 161]}}, "density_of_states": {"bin_width_cm-1": 10, "percent_of_modes": [0, 0, 1, 6, 10, 7, 7, 10, 6, 6, 15, 9, 10, 7, 4, 1, 0]}, "mean_frequency_cm-1": 89, "mean_frequency_by_element_cm-1": {"Bi": 70, "Mn": 118, "Te": 91}, "debye_temperature_of_the_mean_frequency_K": 171, "widest_gap_cm-1": 0, "zero_point_energy_meV_per_atom": 16.6, "vibrational_free_energy_meV_per_atom": {"50 K": 15, "100 K": 6, "200 K": -27, "298 K": -71, "600 K": -253, "1000 K": -554}, "vibrational_entropy_J_per_K_mol_atoms": {"50 K": 9.9, "100 K": 22.8, "200 K": 38.8, "298 K": 48.4, "600 K": 65.7, "1000 K": 78.4}, "isochoric_heat_capacity_J_per_K_mol_atoms": {"50 K": 14.9, "100 K": 21.5, "200 K": 24.0, "298 K": 24.5, "600 K": 24.8, "1000 K": 24.9}, "isochoric_specific_heat_at_298_K_J_per_g_K": 0.174, "mean_on_site_force_constant_N_per_m": {"Bi": 76, "Mn": 47, "Te": 69}, "rms_displacement_along_one_axis_at_298_K_Å": {"Bi": 0.119, "Mn": 0.121, "Te": 0.109}, "rms_displacement_along_one_axis_at_0_K_Å": {"Bi": 0.038, "Mn": 0.054, "Te": 0.041}, "rms_displacement_by_axis_at_298_K_Å": {"Bi": {"c": 0.132, "perpendicular to c": 0.111}, "Mn": {"c": 0.133, "perpendicular to c": 0.114}, "Te": {"c": 0.118, "perpendicular to c": 0.105}}}, "structure": {"cell": {"a": 4.314, "c": 41.632}, "sites": [["Bi", "6c", 0, 0, 0.4218], ["Mn", "3a", 0, 0, 0], ["Te", "6c", 0, 0, 0.1301], ["Te", "6c", 0, 0, 0.2962]], "relaxed_in": "r²SCAN+rVV10", "starting_structure": "a measured one from the Crystallography Open Database"}, "ground_state": {"method": "r²SCAN+rVV10", "program": "dft", "energy_above_hull_meV_per_atom": 12, "magnetic_order": "antiferromagnetic"}, "notes_on_the_results": {"notes": ["No Born charges could be had, so the LO–TO splitting is left out near Γ, and the top of each band of modes may be too low. So may the highest frequency, and any gap between the bands may be too wide or not be real.", "The zone's boundary is listed only where a wave doubles the cell. The softest mode there has 48% of its kinetic energy on Bi and 46% on Te, and moves the atoms mostly perpendicular to c.", "The spectrum has no gap wider than 6 cm⁻¹.", "The displacements are rough, since they rest on long waves that slide layers, chains or molecules past one another.", "The forces are those of its calculated antiferromagnetic order at 0 K."]}, "run_times": {"this_property": ["r²SCAN+rVV10 single point, 29 runs (spin-polarised): from 17 s (14 atoms, 196 k-points) to 4.4 min (28 atoms, 98 k-points) on 16 vCPUs (AMD EPYC), summing to 62 min.", "PBEsol+U single point (14 atoms, 49 k-points, spin-polarised): 32 s on 4 vCPUs (Intel Xeon).", "PBEsol+U single point (14 atoms, 200 k-points, spin-polarised): 9 s on 16 vCPUs (AMD EPYC).", "PBEsol+U relaxation, 2 runs (14 atoms, spin-polarised): 10 s (49 k-points, 7 steps) and 11 s (100 k-points, 3 steps) on 16 vCPUs.", "PBEsol+U single point with band energies, 2 runs (14 atoms, 100 k-points, spin-polarised): 12 s (bands at 26 k-points) and 24 s (bands at 58 k-points) on 16 vCPUs.", "PBEsol+U DFPT permittivity and Born charges with their ground state, 2 runs (14 atoms, spin-polarised): 29 min (100 k-points, 576-point k-mesh for the field's response in a reduced basis) and 40 min (392 k-points, 504-point k-mesh for the field's response in a reduced basis) on 32 vCPUs (Intel Xeon).", "phonopy, phonon spectrum and thermal properties from given force constants (7 atoms): 2 s on 4 vCPUs (Intel Xeon).", "phonopy, phonon density of states from given force constants (7 atoms): 2 s on 4 vCPUs (Intel Xeon).", "phonopy, phonon dispersion from given force constants (7 atoms): 2 s on 4 vCPUs (Intel Xeon).", "Together these used 54 vCPU-hours."]}}